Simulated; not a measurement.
{"formula": "CdAlNpO6", "space_group": "P-31c", "property": "Mössbauer parameters", "of": {"nucleus": "237Np"}, "method": {"name": "r²SCAN", "program": "dft", "known_error": "In our tests its isomer shifts missed 6 measured ones by 6 mm/s on average, of a range of 92."}, "notes": ["The parameters are for atoms at rest. They are calculated with harder PAW data than usual. Velocities are for the γ ray of 59.54 keV. The coupling is eQVzz, for the ground level's tabulated quadrupole moment Q of +3886 mb (Stone, IAEA, INDC(NDS)-0833, 2021).", "The isomer shift is against NpAl₂, from the density at the nucleus by a straight line that is fitted to the measured shifts of 6 sites. So few sites, of which only one is in a metal, make the known error itself unsure. The one of Np(VI) was missed by 16 mm/s when it was left out of the fit. We haven't compared this nucleus's calculated couplings with measured ones.", "Spin–orbit coupling is left out, which can move the gradients at and beside Np. In our tests it moved some heavy elements' by next to nothing, and Bi's in Bi₂Se₃ by over half.", "The remaining notes are on the crystal's structure and ground state.", "Where empty 5f levels set the gap, that in r²SCAN can be far narrower than a hybrid functional's, and we haven't tested it against measurement.", "With spin–orbit coupling a gap in r²SCAN is usually too narrow, so it needn't be nearer the real one than the gap without."], "values": {"sites": {"Np": {"isomer_shift_mm_per_s": -80, "quadrupole_coupling_mm_per_s": 64.57, "Vzz_1e21_V_per_m2": 33.0, "asymmetry": 0, "Vzz_axis": "along c"}}}, "structure": {"cell": {"a": 5.208, "c": 9.512}, "sites": [["Cd", "2b", 0, 0, 0], ["Al", "2c", "1/3", "2/3", 0.25], ["Np", "2d", "2/3", "1/3", 0.25], ["O", "12i", 0.0154, 0.3696, 0.1412]], "relaxed_in": "r²SCAN", "starting_structure": "a calculated one from the Alexandria database"}, "ground_state": {"method": "r²SCAN", "program": "dft", "energy_above_hull_meV_per_atom": 116, "magnetic_order": "none"}, "run_times": {"this_property": ["r²SCAN single point with electric field gradients (18 atoms, 196 k-points, 800 eV cutoff): 55 s on 4 vCPUs (Intel Xeon)."]}}